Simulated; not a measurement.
{"title": "Infrared bands before and after a step. First ligand exchange, on hydroxylated bixbyite In₂O₃(111), with 3.4 bridging OH per nm²: SiMe₃(NMe₂) binds at O–H and loses NMe₂ as HNMe₂", "sort": "first ligand exchange", "process": "Steps of this sort occur in an inhibitor's adsorption for area-selective deposition. These molecules and this surface are one of many combinations that were calculated for comparison, and need not be a working process.", "equation": "O–H* + SiMe₃(NMe₂) → O–SiMe₃* + HNMe₂", "notation": "A star marks what is bound to the surface. Me is methyl and NMe₂ is dimethylamido.", "surface": "hydroxylated bixbyite In₂O₃(111), with 3.4 bridging OH per nm²", "molecules": ["SiMe₃(NMe₂), (dimethylamino)trimethylsilane (DMATMS)", "HNMe₂, dimethylamine"], "series": [{"series": "on several surfaces: SiMe₃(NMe₂) binds at X–H and loses NMe₂ as HNMe₂", "what_changes": "the surface", "here": "hydroxylated bixbyite In₂O₃(111), with 3.4 bridging OH per nm²"}, {"series": "on hydroxylated bixbyite In₂O₃(111), with 3.4 bridging OH per nm²: a precursor of Si binds at O–H and loses NMe₂ as HNMe₂", "what_changes": "the rest of the precursor", "here": "SiMe₃(NMe₂)"}], "method": {"structures": "The slab was cut from the bulk crystal, with 3 trilayers, of which the lowest is held. Water was split on it, at places that were sought with the learned potential PET-MAD and ranked in r²SCAN+rVV10. Its back has the same ending, which is held too. The cell has r²SCAN+rVV10's own lattice constants. A learned potential (or in a few steps a rule) proposed the step's product, and r²SCAN+rVV10 in our DFT code relaxed it and the surface before the step. Lower forms may exist. The periodic cell is 14.32 by 14.32 Å at 120°, with about 10 Å of vacuum along z. For this record each method relaxed all but the 49 held atoms again, in that same cell, by our quasi-Newton optimiser on VASP's forces, to 0.015 eV/Å unless a doubt says otherwise.", "dft": "Plane-wave PAW DFT in VASP 6.6.1, with a cutoff of 520 eV, the Γ point alone, Gaussian smearing of 0.01 eV, a dipole correction, and no spin unless a note says so. A value is r²SCAN+rVV10's unless it names another method.", "vibrations": "Each method's force constants are from central differences of its forces, at ±0.03 Å, or ±0.015 Å for an H on C, N, O, F or another H. Only the atoms whose positions are listed move: the added and the reacting groups, some other groups whose bond to H the step stretches, shortens or turns, and some of the atoms that hold them. The others are held in place, and atoms that a translation of the slab relates share their constants.", "bands": "A band gathers nearby modes with one assignment, and gives their summed intensity and their mean wavenumber, weighted by the intensities of r²SCAN+rVV10's modes. Another method's modes, and those with every moving H replaced by D, are matched by overlap, and left out where that is poor. Modes under 300 cm⁻¹ aren't given, nor the slab's own, nor most that are dark because like groups move out of phase. A band's coupling is the kinetic energy that the held neighbours would have as free masses, as a share of its own. It's stated from 4%, where the band is less sure, and the band is left out from 8%, or from 30% for a ligand's own motion. Some that are given still lie among the slab's own phonons, and would mix with them.", "assignments": "Our code makes the assignments, by each bond's share of the potential energy and the bends' kinetic energies. Shares are rough for bends, and for bonds in a ring or a bridge, so a name with a share under half is unsure too. “On” lists a group's bonded neighbours, and a dash says nothing of a bond's order. Symmetric and antisymmetric compare a bridge's bonds to like atoms, and otherwise the like bonds of the atom that is named first. A skeletal bend changes the directions of the named atom's bonds to heavy atoms. Its share is scaled down above 1100 cm⁻¹, where such motion is mostly recoil. A force constant is the Cartesian one between the bond's two atoms, along the bond, and not a valence one.", "intensities": "An intensity is the usual double-harmonic one, per mole of cells, for only the named directions of the field. The normal one is from the slope of the whole cell's dipole, so it includes the slab's screening, and is that for a field in the vacuum. That slope is found from the forces in fields of ±0.1 V/Å in PBEsol, and otherwise from the displacements. The in-plane one sums both directions, from PBEsol's Born charges by perturbation theory, with no dipole correction. These are rough on so few k-points, and what their sum misses zero by is taken off the slab's own heavy atoms. ", "anharmonicity": "“With anharmonicity” is an estimate for stretches of H, which takes each bond as a Morse oscillator whose exponent is from DFT's forces at ±0.06 Å, with one exponent for all of a carbon's H. It's rough for hydrogen-bonded groups."}, "known_errors": ["Against 27 measured bands of groups on oxides and nitrides, mostly as powders or films, r²SCAN+rVV10's wavenumbers (with anharmonicity for stretches of H, and otherwise harmonic) are a median 1.5% off, or 27 cm⁻¹, with 11 too high. 25 are within 6%, and the worst is 9% off. Of 24 differences of 20 cm⁻¹ or more between like bands, 19 have the right sign, and their median error is 60%. 2 more measured bands couldn't be matched with a calculated one. 1 hadn't finished, and couldn't turn the verdict. That missed our marks, which were a median of 2.5%, nine in ten within 6%, four signs in five, and differences to 50%.", "Intensities weren't checked on surfaces. In 21 measured bands of 8 small gases, r²SCAN+rVV10's are a median 18% off, and lie between 0.7 and 1.6 times the measured ones, which are themselves unsure by 10 to 20%.", "On 10 structures, letting one more shell of atoms move moved the bands above 1200 cm⁻¹ by a median of under 0.1% (at most 0.9%), and moved or split the lower ones by a median 0.7% (at most 7.4%). The former's intensities of over 10 km/mol changed by a median of under 1% (at most 87%).", "On 10 structures, a cutoff of 800 eV with finer grids (or on a metal a finer k-mesh and semicore shells) moved the bands above 1200 cm⁻¹ by a median 0.4% (at most 0.9%), and moved or split the lower ones by a median 0.2% (at most 2.1%). The former's intensities of over 10 km/mol changed by a median 3% (at most 25%).", "Wavenumbers are unscaled, and are for this one structure at rest, with its periodic images moving in phase. Overtones, Fermi resonances, line widths, temperature, other conformers and sites, and coupling to groups that are held are all left out."], "doubts": ["Some of these results are doubtful; see the notes after them."], "before_the_step": {"moving_atoms": "HO", "modes_given": "2 of 6", "bands": [{"assignment": "O–H stretch of OH on two In", "at": "O130", "modes": 1, "harmonic_per_cm": {"r²SCAN+rVV10": 3801, "rev-vdW-DF2": 3669, "PBEsol": 3702}, "with_anharmonicity_per_cm": 3614, "harmonic_with_D_per_cm": 2768, "in_plane_intensity_km_per_mol": {"PBEsol": 0.4}, "bond_Å": {"r²SCAN+rVV10": 0.962, "rev-vdW-DF2": 0.973, "PBEsol": 0.973}, "force_constant_eV_per_Å2": 50.1}, {"assignment": "bend of OH on two In", "at": "O130", "modes": 1, "harmonic_per_cm": {"r²SCAN+rVV10": 756, "rev-vdW-DF2": 743, "PBEsol": 748}, "harmonic_with_D_per_cm": 566, "normal_intensity_km_per_mol": {"r²SCAN+rVV10": 0.1, "rev-vdW-DF2": 0.1, "PBEsol": 0.1}, "in_plane_intensity_km_per_mol": {"PBEsol": 73}}], "strongest_left_out_for_their_coupling": ["symmetric In–O stretch of OH on two In"], "agreement": "rev-vdW-DF2's wavenumbers lie a mean 2.6% below r²SCAN+rVV10's. PBEsol's wavenumbers lie a mean 1.8% below r²SCAN+rVV10's.", "positions_Å": "O130 1.93 11.89 14.48; H138 1.87 12.10 15.42"}, "after_the_step": {"moving_atoms": "In₂SiC₃H₉O", "modes_given": "30 of 48", "bands": [{"assignment": "antisymmetric C–H stretch of CH₃ on Si", "at": "C140 C144 C148", "modes": 6, "harmonic_per_cm": {"r²SCAN+rVV10": 3077, "rev-vdW-DF2": 2994, "PBEsol": 3020}, "range_per_cm": [3048, 3096], "by_field_per_cm": {"normal": 3083, "in_plane": 3073}, "with_anharmonicity_per_cm": 2948, "harmonic_with_D_per_cm": 2275, "normal_intensity_km_per_mol": {"r²SCAN+rVV10": 32, "rev-vdW-DF2": 31, "PBEsol": 19}, "in_plane_intensity_km_per_mol": {"PBEsol": 42}, "bond_Å": {"r²SCAN+rVV10": 1.096, "rev-vdW-DF2": 1.104, "PBEsol": 1.105}, "force_constant_eV_per_Å2": 29.7}, {"assignment": "symmetric C–H stretch of CH₃ on Si", "at": "C140 C144 C148", "modes": 3, "harmonic_per_cm": {"r²SCAN+rVV10": 2988, "rev-vdW-DF2": 2914, "PBEsol": 2926}, "range_per_cm": [2966, 2999], "with_anharmonicity_per_cm": 2859, "harmonic_with_D_per_cm": 2147, "normal_intensity_km_per_mol": {"r²SCAN+rVV10": 3.1, "rev-vdW-DF2": 3.2, "PBEsol": 1.9}, "in_plane_intensity_km_per_mol": {"PBEsol": 32}, "bond_Å": {"r²SCAN+rVV10": 1.097, "rev-vdW-DF2": 1.105, "PBEsol": 1.106}, "force_constant_eV_per_Å2": 29.5}, {"assignment": "antisymmetric deformation of CH₃ on Si", "at": "C140 C144 C148", "modes": 6, "harmonic_per_cm": {"r²SCAN+rVV10": 1451, "rev-vdW-DF2": 1410, "PBEsol": 1386}, "range_per_cm": [1433, 1466], "by_field_per_cm": {"normal": 1458, "in_plane": 1447}, "harmonic_with_D_per_cm": 1047, "normal_intensity_km_per_mol": {"r²SCAN+rVV10": 7.2, "rev-vdW-DF2": 6.8, "PBEsol": 9.6}, "in_plane_intensity_km_per_mol": {"PBEsol": 10}}, {"assignment": "umbrella of CH₃ on Si", "at": "C140 C144 C148", "modes": 3, "harmonic_per_cm": {"r²SCAN+rVV10": 1251, "rev-vdW-DF2": 1224, "PBEsol": 1196}, "range_per_cm": [1244, 1269], "by_field_per_cm": {"normal": 1259, "in_plane": 1249}, "harmonic_with_D_per_cm": 996, "normal_intensity_km_per_mol": {"r²SCAN+rVV10": 18, "rev-vdW-DF2": 15, "PBEsol": 19}, "in_plane_intensity_km_per_mol": {"PBEsol": 100}}, {"assignment": "Si–O stretch of O on two In and Si", "at": "O130", "share_percent": 76, "modes": 1, "harmonic_per_cm": {"r²SCAN+rVV10": 934, "rev-vdW-DF2": 891, "PBEsol": 897}, "harmonic_with_D_per_cm": 920, "bond_Å": {"r²SCAN+rVV10": 1.638, "rev-vdW-DF2": 1.657, "PBEsol": 1.653}, "force_constant_eV_per_Å2": 24.8}, {"assignment": "rock of CH₃ on Si", "at": "C140 C144 C148", "share_percent": 75, "modes": 3, "harmonic_per_cm": {"r²SCAN+rVV10": 848, "rev-vdW-DF2": 831, "PBEsol": 820}, "range_per_cm": [824, 849], "harmonic_with_D_per_cm": 728, "normal_intensity_km_per_mol": {"r²SCAN+rVV10": 13, "rev-vdW-DF2": 9.5, "PBEsol": 11}, "in_plane_intensity_km_per_mol": {"PBEsol": 250}}, {"assignment": "rock of CH₃ on Si", "at": "C140 C144 C148", "share_percent": 62, "mixed_with": "antisymmetric Si–C stretch of CH₃ on Si (26%)", "modes": 2, "harmonic_per_cm": {"r²SCAN+rVV10": 746, "rev-vdW-DF2": 732, "PBEsol": 723}, "range_per_cm": [730, 760], "harmonic_with_D_per_cm": 611}, {"assignment": "antisymmetric Si–C stretch of CH₃ on Si", "at": "C144 C148", "share_percent": 56, "mixed_with": "rock of CH₃ on Si (41%)", "modes": 1, "harmonic_per_cm": {"r²SCAN+rVV10": 686, "rev-vdW-DF2": 668, "PBEsol": 663}, "harmonic_with_D_per_cm": 560, "normal_intensity_km_per_mol": {"r²SCAN+rVV10": 0.0, "rev-vdW-DF2": 0.0, "PBEsol": 0.0}, "in_plane_intensity_km_per_mol": {"PBEsol": 1.2}, "bond_Å": {"r²SCAN+rVV10": 1.869, "rev-vdW-DF2": 1.88, "PBEsol": 1.875}, "force_constant_eV_per_Å2": 14.6}, {"assignment": "rock of CH₃ on Si", "at": "C140 C144 C148", "share_percent": 70, "mixed_with": "antisymmetric Si–C stretch of CH₃ on Si (27%)", "modes": 2, "harmonic_per_cm": {"r²SCAN+rVV10": 670, "rev-vdW-DF2": 656, "PBEsol": 650}, "range_per_cm": [664, 670], "harmonic_with_D_per_cm": 526, "normal_intensity_km_per_mol": {"r²SCAN+rVV10": 0.4, "rev-vdW-DF2": 0.6, "PBEsol": 0.1}}, {"assignment": "symmetric Si–C stretch of CH₃ on Si", "at": "C140 C144 C148", "modes": 1, "harmonic_per_cm": {"r²SCAN+rVV10": 612, "rev-vdW-DF2": 594, "PBEsol": 601}, "harmonic_with_D_per_cm": 544, "normal_intensity_km_per_mol": {"r²SCAN+rVV10": 0.0, "rev-vdW-DF2": 0.0, "PBEsol": 0.0}, "in_plane_intensity_km_per_mol": {"PBEsol": 0.7}, "bond_Å": {"r²SCAN+rVV10": 1.873, "rev-vdW-DF2": 1.884, "PBEsol": 1.878}, "force_constant_eV_per_Å2": 14.4}, {"assignment": "skeletal bend at Si on three C and O", "at": "Si139", "share_percent": 44, "mixed_with": "skeletal bend at In on six O (25%); antisymmetric In–O stretch of O on two In and Si (18%)", "coupling_percent": 6, "modes": 1, "harmonic_per_cm": {"r²SCAN+rVV10": 375, "rev-vdW-DF2": 363, "PBEsol": 362}, "harmonic_with_D_per_cm": 352, "normal_intensity_km_per_mol": {"r²SCAN+rVV10": 0.7, "rev-vdW-DF2": 0.7, "PBEsol": 0.4}}, {"assignment": "skeletal bend at Si on three C and O", "at": "Si139", "share_percent": 43, "mixed_with": "skeletal bend at In on six O (40%)", "coupling_percent": 5, "modes": 1, "harmonic_per_cm": {"r²SCAN+rVV10": 306, "rev-vdW-DF2": 290, "PBEsol": 289}, "harmonic_with_D_per_cm": 282}], "agreement": "rev-vdW-DF2's wavenumbers lie a mean 2.9% below r²SCAN+rVV10's, and it agrees on the order of 13 of 13 pairs of bands 20 to 200 cm⁻¹ apart. PBEsol's wavenumbers lie a mean 3.4% below r²SCAN+rVV10's, and it agrees on the order of 13 of 13 pairs of bands 20 to 200 cm⁻¹ apart."}, "difference_spectrum": {"about": "r²SCAN+rVV10's harmonic spectrum of the moving groups alone, after the step less before, for a field along the normal, with Gaussian lines 20 cm⁻¹ wide at half height. These are its largest peaks above 1000 cm⁻¹ that come from the bands given, each as the km/mol of one line of the same height. A band that only shifts makes a loss beside a gain, though one of the two can be too low or too weak to be listed. Gases aren't included. Nor are any groups that were held, whose intensities can change by as much or more, as an adsorbate screens or turns them.", "peaks": [{"per_cm": 3801, "mostly": "O–H stretch of OH on two In"}, {"per_cm": 3079, "gain": 21, "mostly": "antisymmetric C–H stretch of CH₃ on Si"}, {"per_cm": 2999, "gain": 1.5, "mostly": "symmetric C–H stretch of CH₃ on Si"}, {"per_cm": 2966, "gain": 1.6, "mostly": "symmetric C–H stretch of CH₃ on Si"}, {"per_cm": 1464, "gain": 4.9, "mostly": "antisymmetric deformation of CH₃ on Si"}, {"per_cm": 1269, "gain": 10, "mostly": "umbrella of CH₃ on Si"}, {"per_cm": 1248, "gain": 8.4, "mostly": "umbrella of CH₃ on Si"}], "held_groups": "By PBEsol's forces in fields of ±0.1 V/Å, and with each bond as a local mode, the held bonds' stretches' summed normal intensity goes from 80 to 80 km/mol for 5 O–H."}, "notes_on_the_results": {"doubts": ["r²SCAN+rVV10's force constants after the step are noisy, as two that should be equal differ by 0.7 eV/Å²."]}, "run_times": ["r²SCAN+rVV10 relaxation in VASP, after a rough warm-up in PBEsol, 2 runs (138 to 150 atoms): 2,590 to 2,932 s each on 32 vCPUs (Intel Xeon).", "r²SCAN+rVV10 force constants and dipole derivatives by finite differences in VASP, after a rough warm-up in PBEsol, 9 runs (138 to 150 atoms): 3,462 to 12,118 s each on 32 vCPUs (AMD EPYC).", "rev-vdW-DF2 relaxation in VASP, after a rough warm-up in PBEsol, 2 runs (138 to 150 atoms): 2,142 to 2,915 s each on 32 vCPUs (AMD EPYC).", "rev-vdW-DF2 force constants and dipole derivatives by finite differences in VASP, after a rough warm-up in PBEsol, 5 runs (138 to 150 atoms): 2,717 to 4,973 s each on 32 vCPUs (AMD EPYC, Intel Xeon).", "PBEsol relaxation in VASP, after a rough warm-up in PBEsol, 2 runs (138 to 150 atoms): 2,045 to 2,153 s each on 32 vCPUs (AMD EPYC, Intel Xeon).", "PBEsol force constants and dipole derivatives by finite differences in VASP, after a rough warm-up in PBEsol, 3 runs (138 to 150 atoms): 1,855 to 6,818 s each on 32 vCPUs (AMD EPYC, Intel Xeon).", "PBEsol Born charges by perturbation theory in VASP, after a rough warm-up in PBEsol, 2 runs (138 to 150 atoms): 9,887 to 10,207 s each on 32 vCPUs (AMD EPYC).", "PBEsol forces in two fields along the normal in VASP, after a rough warm-up in PBEsol, 2 runs (138 to 150 atoms): 601 to 777 s each on 32 vCPUs (AMD EPYC, Intel Xeon)."]}